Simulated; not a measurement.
{"formula": "ZrNiSn", "space_group": "F-43m", "property": "point defect", "of": {"defect": "B on Sn's site"}, "method": {"name": "r²SCAN supercell at one k-point, searched from several starting structures in PBEsol, corrected for its size, and set against HSE06's band edges", "program": "VASP 6.6.1, with our DFT code for the band edges and the permittivity, and pydefect 0.10.1 for the correction", "known_error": "Twenty-four acceptors' levels were 0.26 eV from measured ones on average, and mostly too deep; formation energies were 0.5 eV off for Schottky and Frenkel pairs, nearly all in halides, and a like calculation of neutral oxygen vacancies was 0.8 eV off."}, "notes": ["Charges from +1 to −1 were calculated, in a supercell of 48 atoms whose images lie 10.6 Å apart. There, at one mean-value k-point, away from Γ, VASP relaxed nine defect structures with PBEsol, and then, with r²SCAN, the best at each charge that the defect held. A relaxation stops, often at its first step in the second functional, once it is predicted to gain under 4 meV more in the first or 8 meV in the second, and that gain is counted. One that runs out of steps may have up to 50 meV left. The size correction (after Kumagai and Oba) uses a static permittivity of 25.", "This method can miss carriers that trap themselves on low-spin Co in its oxides, so it may miss one on Ni here, and a shallow level may in truth be deep.", "Only the nearest neighbours are listed, so longer bonds may be left out.", "The remaining notes are on the crystal's structure and ground state.", "In an intermetallic compound, boride, carbide or silicide of a transition metal, the gap in r²SCAN can be too wide as well as too narrow."], "caution": "The crystal's structure or ground state is in some doubt; see the notes after the results.", "structure": {"cell": {"a": 6.114}, "sites": [["Zr", "4a", 0, 0, 0], ["Ni", "4c", 0.25, 0.25, 0.25], ["Sn", "4b", 0.5, 0.5, 0.5]], "relaxed_in": "r²SCAN", "starting_structure": "a calculated one from the Materials Project"}, "values": {"host_band_gap_eV": 0.58, "stable_charges": [0, -1], "transition_levels": [{"charges": "0/-1", "above_valence_band_eV": 0.03, "below_conduction_band_eV": 0.55, "kind": "shallow acceptor"}], "formation_energy_with_fermi_level_at_valence_band_top_eV": {"+1": 3.64, "0": 3.39, "-1": 3.42}, "formation_energy_with_fermi_level_in_mid_gap_eV": 3.13, "growth_for_these_energies": {"favours_the_defect": "most", "chemical_potentials_from_elements_at_0_K_eV": {"B": -1.35, "Sn": -1.35}, "in_equilibrium_with": ["solid ZrB₂ from the Materials Project", "solid ZrNi₃ from the Materials Project", "solid ZrNi from the Materials Project"]}}, "ground_state": {"method": "r²SCAN", "program": "our DFT code", "energy_above_hull_meV_per_atom": 0, "magnetic_order": "none"}, "notes_on_the_results": {"notes": ["Aligned by the mean electrostatic potential, HSE06's valence-band top lies 0.13 eV below r²SCAN's, and its conduction-band bottom 0.13 eV below r²SCAN's, whose gap is 0.59 eV with the supercell's settings. These values leave out spin–orbit coupling, which hardly changes the ground state's gap. Unless it is said below, a deep level stays put while those edges move, so its depth changes by that edge's shift.", "The level (0/−1) is shallow: no deeper state of its hole was found by a search that began in PBEsol, and a hydrogen-like model with a calculated band mass of 1.5 free-electron masses binds it by roughly 0.033 eV. No positive state was found to be stable in the gap (though the crossing (+1/−1) lies only 0.11 eV inside the valence band).", "At a charge of −1, it has 4 Ni at 2.52 to 2.56 Å and 6 Zr at 2.91 Å, where Sn had 4 Ni at 2.65 Å and 6 Zr at 3.06 Å.", "At a charge of +1 it or the atoms near it can rearrange, but the best such structure that was found misses being stable by 0.26 eV where it comes nearest: it has 3 Ni at 2.23 to 2.33 Å and 3 Zr at 2.63 to 2.68 Å, where Sn had 4 Ni at 2.65 Å and 6 Zr at 3.06 Å (of which 3 Zr are now 3.40 to 3.47 Å away and 1 Ni is now 3.33 Å away), and lies 0.6 Å off the site.", "The remaining notes are on the crystal's structure and ground state.", "Learned potentials relaxed some other structures of this formula and put them higher, and DFT didn't calculate them, so one may still be lower."]}, "run_times": {"this_property": ["Our DFT code, r²SCAN single point (3 atoms, 6×6×6 k-mesh): 6 s on 4 vCPUs (Intel Xeon Platinum 8259CL).", "Our DFT code, HSE06 single point with band energies (3 atoms, 7×7×7 k-mesh, bands at 2 k-points): 11 s on 16 vCPUs (AMD EPYC).", "Our DFT code, r²SCAN single point with band energies (3 atoms, 7×7×7 k-mesh, bands at 4 k-points): 3 s on 4 vCPUs (AMD EPYC 9R45).", "Our DFT code, r²SCAN DFPT Γ-point phonons, permittivity and Born charges with their ground state (3 atoms, 7×7×7 k-mesh, further k-points of its own for the field's response): 17 s on 4 vCPUs (Intel Xeon Platinum 8488C).", "pydefect, finite-size charge corrections, 8 runs: 2 s each on 4 vCPUs (Intel Xeon), summing to 16 s.", "Its runs, timed or not, include those on the perfect crystal, and any on an element, but not those behind its hull of competing phases."]}}